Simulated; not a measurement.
{"formula": "Co6GeSi", "space_group": "P4/mmm", "property": "magnetocrystalline anisotropy and orbital moments", "method": {"name": "r²SCAN with spin–orbit coupling, in the projected form, by second variation, summed by tetrahedra, without the spins' canting", "program": "dft", "known_error": "On 20 ferromagnetic metals in our tests, given their measured structures and orders, it had the measured easy direction for 16 and the anisotropy constant within a factor of two for 10, but another order can reverse its sign. r²SCAN has no unique form for spins that can tilt. On 60 random magnets with small cells, in the DFT code but with smearing, older PAW data and coarser k-meshes, the spin–orbit part in its multicollinear form, which we trust less, differed from the projected form's by a median of 21%, and had the other sign for 6."}, "notes": ["The anisotropy is for 0 K, and includes the dipolar energy. We haven't tested the orbital moments against measurements.", "An element's sites are numbered as they come in the structure.", "The remaining notes are on the crystal's structure and ground state.", "r²SCAN puts the magnetic metals Cr, Fe and Co too low in energy beside many of their compounds, so one that has been made can seem unstable, most of all where that element is among its competing phases.", "r²SCAN can give a metal moments that are too large, or that the real one lacks, and can choose the wrong order."], "caution": "The crystal's structure or ground state is in some doubt; see the notes after the results.", "values": {"anisotropy_constant_MJ_per_m3": -0.52, "anisotropy_energy_meV_per_magnetic_atom": -0.049, "easy_plane_at_right_angles_to": "c", "direction_is_clear_of_the_k_point_error": true, "field_that_turns_it_out_of_the_plane_T": 1.0, "spin_magnetisation_T": 1.32, "orbital_moments_μB": {"spins along c": {"Co1": 0.073, "Co2": 0.073, "Co3": 0.045}, "spins along a": {"Co1": 0.069, "Co2": 0.066, "Co3": 0.048}}}, "structure": {"cell": {"a": 3.949, "c": 5.741}, "sites": [["Co", "1a", 0, 0, 0], ["Co", "1b", 0, 0, 0.5], ["Co", "4i", 0, 0.5, 0.2598], ["Ge", "1c", 0.5, 0.5, 0], ["Si", "1d", 0.5, 0.5, 0.5]], "relaxed_in": "r²SCAN", "starting_structure": "a guess, made by putting other elements into another crystal's structure, and relaxing or resizing it with learned potentials"}, "ground_state": {"method": "r²SCAN", "program": "dft", "energy_above_hull_meV_per_atom": 40, "magnetic_order": "ferromagnetic"}, "notes_on_the_results": {"notes": ["Spin–orbit coupling is added to the collinear state by second variation. In r²SCAN the spin moments within atomic spheres are Co1 2.14, Co2 2.17, Co3 1.55 μB.", "The spins lie in the plane at right angles to c. Along c they cost 0.049 meV per magnetic atom more, so K = −0.52 MJ/m³, to within about 0.02 from the k-points and how they are summed.", "In meV per magnetic atom, the energy along a less that along c is made of −0.056 from spin–orbit coupling in second variation with smearing, +0.001 from removing the smearing and +0.007 from the dipolar fields between the atoms (without a sample's shape). Half the change in each element's spin–orbit energy is Co −0.060, Ge +0.005, Si +0.000. That splits what two elements cause together equally between them, and would add up to the first part if second order were exact.", "Orbital moments are means over a site's atoms, projected on orthogonalised (Löwdin) atomic orbitals, in second variation, and positive where parallel to the atom's spin.", "As a magnet it has no easy axis, and so no magnetic hardness.", "The dipolar part is summed over the spin density of the run without spin–orbit coupling. It leaves out each atom's field on itself, taking an atom to be all the points that lie nearest to it. With touching spheres as the atoms, it would be +0.006 meV per magnetic atom, in place of +0.007.", "In its projected form, r²SCAN sees the spin density only along the direction that is being tested, so a tilt of the spins away from that direction has no exchange field. Symmetry lets the spins cant when they lie along some of these directions. The projected form leaves out the energy of that canting, which can exceed the whole anisotropy, and reverse its sign.", "The finest k-mesh has 4,000 points. The directions' energies are summed on it by tetrahedra, which have no smearing but converge more slowly with the k-mesh. The density, the spin and orbital moments and the elements' shares have a Gaussian smearing of 0.1 eV. The PAW data and the cutoff, of 561 eV, are the defaults of the DFT code.", "The remaining notes are on the crystal's structure and ground state.", "The crystal's relaxation moved far from the starting structure."]}, "run_times": {"this_property": ["r²SCAN single point (8 atoms, 500 k-points, spin-polarised): 28 s on 4 vCPUs (Intel Xeon).", "NumPy and SciPy, dipolar sum over the spin density: 5 s on 4 vCPUs (Intel Xeon).", "r²SCAN single point with force-theorem magnetic anisotropy, continued from the converged state (8 atoms, 500 k-points, 4,000-point k-mesh for the non-self-consistent bands, spin-polarised): 3.2 min on 4 vCPUs (Intel Xeon).", "Together these used 15 vCPU-minutes."]}}